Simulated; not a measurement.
{"formula": "PbCdCl4", "space_group": "C2/m", "property": "effective masses", "method": {"name": "r²SCAN+rVV10 without spin–orbit coupling or phonons, as the bare bands' conductivity masses, averaged over each edge's carriers at 300 K", "program": "The DFT code and BoltzTraP2 26.3.1", "known_error": "Without spin–orbit coupling, masses in compounds of Tl, Pb, Bi, Po or At can be far off, and in our tests on two lead chalcogenides were about four times the measured ones or more."}, "notes": ["The layers lie in the bc plane.", "A carrier's mass is the harmonic mean over directions.", "The distance to the next band is the least at one k-point, among the states within 0.1 eV of the edge.", "Spin–orbit coupling on its heavy atoms can change the masses markedly.", "Coordinates of k are in the reciprocal axes of the conventional cell.", "The remaining notes are on the crystal's structure and ground state.", "Without spin–orbit coupling, the gap in r²SCAN+rVV10 of a halide of Tl or Pb is typically about 10% too narrow.", "With spin–orbit coupling a gap in r²SCAN+rVV10 is usually too narrow, so it needn't be nearer the real one than the gap without."], "structure": {"cell": {"a": 11.502, "b": 4.033, "c": 7.223, "beta": 102.9}, "sites": [["Pb", "2a", 0, 0, 0], ["Cd", "2d", 0, 0.5, 0.5], ["Cl", "4i", 0.1235, 0, 0.3967], ["Cl", "4i", 0.3667, 0, 0.1515]], "relaxed_in": "r²SCAN+rVV10", "starting_structure": "a calculated one from the Alexandria database"}, "values": {"electron_mass_mₑ": 0.7, "electron_masses_by_direction_mₑ": {"at 5° from c": 0.53, "along b": 0.58, "at 5° from the normal to the bc plane": 1.4}, "electron_mass_within_layers_mₑ": 0.55, "electron_density_of_states_mass_mₑ": 1.1, "effective_density_of_conduction_states_at_300_K_per_cm3": 3e+19, "conduction_bottom_at": "near k = (0.34, 0, 0.01)", "distance_to_the_next_conduction_band_eV": 0.16, "hole_mass_mₑ": 2.0, "hole_masses_by_direction_mₑ": {"at 6° from c": 1.0, "at 6° from the normal to the bc plane": 3.6, "along b": 4.0}, "hole_mass_within_layers_mₑ": 1.6, "hole_density_of_states_mass_mₑ": 3.0, "effective_density_of_valence_states_at_300_K_per_cm3": 1.3e+20, "valence_top_at": "zone-boundary point k = (0, 0, 0.5)", "distance_to_the_next_valence_band_eV": 0.5}, "ground_state": {"method": "r²SCAN+rVV10", "program": "dft", "energy_above_hull_meV_per_atom": 59, "magnetic_order": "none"}, "run_times": {"this_property": ["r²SCAN+rVV10 single point with band energies, 2 runs (6 atoms, 60 k-points): 11 s (bands at 2 k-points) and 13 s (bands at 88 k-points) on 4 vCPUs (Intel Xeon).", "r²SCAN+rVV10 single point with band energies, 4 runs (6 atoms, 60 k-points): from 5 s (bands at 247 k-points) to 12 s (bands at 320 k-points) on 16 vCPUs, summing to 35 s.", "BoltzTraP2, band interpolation and Boltzmann transport (6 atoms, 3 bands, 580 irreducible k-points): 6 s on 4 vCPUs (AMD EPYC).", "Together these used 11 vCPU-minutes."]}}